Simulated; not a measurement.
{"formula": "Pt3Sn2Bi", "space_group": "Cmcm", "property": "Bader charges", "method": {"name": "r²SCAN, with Bader's analysis of the density", "program": "our DFT code", "known_error": "In our tests on over 100 crystals, our DFT code's and VASP's mean charges of an element differed by 0.01 e in the median, and by about 0.3 e at most, in perchlorates, where our DFT code's match a calculation with all the electrons."}, "notes": ["A Bader charge is not an oxidation state: in a salt it's usually smaller, and in an alloy it also counts how the atoms share the space.", "Our own script averages the atoms' charges, and gives any maximum of the density on a bond between two like atoms of a non-metal or metalloid to those atoms.", "Electrons between the atoms, as in an electride, count as an atom's unless the density has a maximum there.", "The values leave out spin–orbit coupling."], "structure": {"cell": {"a": 12.696, "b": 7.262, "c": 5.511}, "sites": [["Pt", "4a", 0, 0, 0], ["Pt", "8e", 0.322, 0, 0], ["Sn", "8g", 0.1643, 0.1682, 0.25], ["Bi", "4c", 0, 0.6623, 0.25]], "relaxed_in": "r²SCAN", "starting_structure": "a calculated one from the Alexandria database"}, "values": {"mean_charges_e": {"Pt": -0.84, "Sn": 0.92, "Bi": 0.68}, "mean_basin_volumes_Å3": {"Pt": 22.3, "Sn": 18.7, "Bi": 22.8}}, "ground_state": {"method": "r²SCAN", "program": "our DFT code", "energy_above_hull_meV_per_atom": 18, "magnetic_order": "none"}, "notes_on_the_results": {"notes": ["The remaining notes are on the crystal's structure and ground state.", "Another structure of this formula, one from our own calculations in space group Cmcm too but with its atoms arranged differently, lies 16 meV per atom below the crystal."]}, "run_times": {"this_property": ["Our DFT code, r²SCAN single point with Bader charges (12 atoms, 360 k-points): 15 s on 16 vCPUs (AMD EPYC)."]}}